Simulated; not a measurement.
{"formula": "ZnGa11", "space_group": "P6/mmm", "property": "optical response and colour of a metal", "method": {"name": "r²SCAN", "program": "dft", "known_error": "In our tests on 21 metals, its reflectance near 633 nm missed the measured one by 4 percentage points in the median, but by 19 to 28 in copper, TiN and AuAl₂, and in an earlier test by 38 in VN."}, "notes": ["The spectrum is that of independent particles, without local fields or spin–orbit coupling. The free electrons' damping isn't calculated, but taken as 0.1 eV. The transitions between bands are smeared by 0.1 eV, and their lifetimes, which would smooth peaks and dips, are left out.", "A reflectance is a flat surface's at normal incidence, and the colour is that of its mirror reflection in daylight. They and ε are means over polarisations. The film is free-standing and has that mean ε, and the sunlight is AM1.5G. The sphere is far smaller than the wavelength, and a value for a range is a mean over photon energy.", "The lowest plasmon is taken as the first energy at which ε₁ rises through zero with an ε₂ under 2, or under 5 if that zero is sharp. The strongest peak of energy loss can lie far higher. Over 8 eV ε₁ often grazes zero, so the plasmon can be many eV wide, and another zero could have counted. Its energy hasn't been tested against measurement."], "structure": {"cell": {"a": 9.425, "c": 2.786}, "sites": [["Zn", "1a", 0, 0, 0], ["Ga", "2c", "1/3", "2/3", 0], ["Ga", "3f", 0.5, 0, 0], ["Ga", "6m", 0.1674, 0.3348, 0.5]], "relaxed_in": "r²SCAN", "starting_structure": "a calculated one from the Alexandria database"}, "values": {"unscreened_plasma_energy_of_free_electrons_eV": 10.35, "least_unscreened_plasma_energy_over_polarisations_eV": 9.54, "polarisation_of_plasmon_and_onset": "across c", "lowest_plasmon_eV": 13.49, "interband_onset_eV": null, "reflectance_percent": {"450 nm": 94, "550 nm": 94, "633 nm": 94, "650 nm": 94}, "permittivity_at_633_nm": {"ε1": -59, "ε2": 16}, "interband_ε2": {"0.5 eV": 273, "0.75 eV": 132, "1 eV": 100, "1.25 eV": 50, "1.5 eV": 31, "2 eV": 13, "3 eV": 3.7, "5 eV": 0.8}, "plasmonic_quality_−ε1/ε2_at_633_nm": 3.8, "colour_CIELAB": {"L*": 98, "a*": 0, "b*": 0, "C*": 0}, "sunlight_absorbed_by_an_opaque_piece_percent": 6, "daylight_through_a_10_nm_film_percent": 9, "width_of_hyperbolic_range_eV": 0.0, "absorption_of_a_small_sphere_in_water_um2_per_um3": {"400 to 700 nm": 1.7, "700 to 1350 nm": 0.46}, "mean_interband_ε2_from_800_to_2500_nm": 101}, "ground_state": {"method": "r²SCAN", "program": "dft", "energy_above_hull_meV_per_atom": 162, "magnetic_order": "none"}, "notes_on_the_results": {"notes": ["The free electrons' plasma energy is 10.35 eV (10.7 across c and 9.5 along c). The plasmon is given for light polarised across c, where the crystal conducts best. With the transitions between bands, the lowest plasmon lies at 13.49 eV, where that polarisation's ε₁ rises through zero and ε₂, with the free electrons' part, is 0.10.", "For light polarised across c, the ε₂ of the transitions between bands is already over 1 at 0.3 eV, the lowest energy that is looked at, so no onset is given. But it falls under 1 higher up. Counting only energies below 5 eV, it stays there longest from 4.56 eV, and that stretch lasts up to 21 eV, as far as is looked. A clear window, in which it stays under 1 just above the plasmon, is looked for only where the plasmon lies under 5 eV.", "The absorption of a small sphere of it in water has no strong, clear peak between 0.5 and 5 eV, but rises to 19 μm² per μm³ by 5 eV. The sphere's plasmon needs ε₁ near −3.5 and a small ε₂."]}, "run_times": {"this_property": ["r²SCAN single point with independent-particle optics (12 atoms, 400 k-points, 145 bands, k·p interpolation between the k-points): 2.7 min on 4 vCPUs (AMD EPYC)."]}}